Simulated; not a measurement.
{"material": "amorphous SiO₂/largely crystalline HfO₂ with an oxide layer of 75% Al and 25% Gd", "family": "dipole layers between amorphous silica and largely crystalline hafnia", "design": {"dopant": "Al", "codopant": "Gd", "share": 25}, "added_cations_1e14_per_cm2": {"Al": 5.44, "Gd": 1.81}, "method": "Learned potentials made this structure. NEP89 quenched the two films, and PET-MAD relaxed them, and then, with every mass set to 25 u, melted the middle of the stack at 5000 K, held it at 3200 K for 4.5 ps, cooled it to 1400 K in 9 ps and then to 100 K, and relaxed it. r²SCAN in VASP at 420 eV (PAW, Γ point, dipole correction) then relaxed it for up to 12 steps, towards 0.12 eV/Å. Atoms tagged 0 stayed where the potentials put them, and those tagged 2 moved as one body. A threshold shift is the vacuum step of a blank, which is the same stack with a layer of HfO₂, less this stack's. The learned potential is poor for open 4f shells, so it melted Y in place of Gd, and only the DFT relaxation tells the two apart. There Gd is trivalent, with its 4f electrons held in the core, so their levels are left out of the gap. Our DFT code has no PAW file of Eu, Gd or Yb with 4f in the core, so VASP calculated these cells. The undoped ones are our DFT code's.", "check_against_measurements": "This method missed its check: for six elements, differences between mean shifts were 0.32 V off, where 0.25 was allowed and predicting no change gives 0.44. That supports a large change's direction, and not its size. The other quantities are unchecked. Measured with Al alone, in other stacks: +40 mV for each 10¹⁴/cm² (Suarez-Segovia et al., IEEE Electron Device Letters), and +0.12 V for 0.56 nm of its oxide (Zheng et al., IEEE Transactions on Electron Devices, 2022). Measured with Gd alone, in other stacks: about −0.35 V from a cap of unknown dose, though +0.11 V without the gate's silicon overlayer (Caraveo-Frescas et al., Applied Physics Letters, 2012).", "limits": "There is no silicon channel, gate metal or fixed charge, and the layer was put at the interface by hand. The potentials have no explicit long-range electrostatics. PET-MAD's energies favour large dipoles more than r²SCAN's do, so it probably exaggerates differences between layers. The slab's free faces can set its gap. The melt's height is fixed by an assumed volume for each oxide, which the added thickness mostly repeats.", "note": "This is one small glass. Its step scatters from glass to glass by 0.6 to 1.2 V, depending on the layer, so only the mean of many is a prediction. A state's shares are of its weight inside VASP's PAW spheres, and another division would give other shares.", "zero_of_the_shifts": "The blank only adds HfO₂ to HfO₂, which should shift nothing, yet its vacuum step lies 0.26 ± 0.05 V from that of the stack with no layer, for an unknown cause. So the zero of these shifts is unsure by about that much, and those from the blank were mostly more negative than the measured ones. This layer's mean shift is negative from the blank and positive from the stack with no layer, so the calculation doesn't show which way it moves a threshold.", "threshold_shift_of_all_cells_V": {"mean": -0.094, "standard_error": 0.076, "cells": 127, "mean_from_the_stack_with_no_layer": 0.171}, "r2SCAN": {"vacuum_step_hafnia_less_silica_eV": -1.614, "slab_gap_eV": 4.097, "highest_filled_state_shares": {"O": 0.93, "Si": 0.0, "Hf": 0.07, "Al": 0.0, "Gd": 0.0}, "lowest_empty_state_shares": {"O": 0.14, "Si": 0.0, "Hf": 0.86, "Al": 0.0, "Gd": 0.0}, "threshold_shift_V": -0.244, "largest_force_left_eV_per_angstrom": 0.105, "dopants": {"Al": {"effective_coordination_number": 4.01, "oxygen_bond_angstrom": 1.768, "share_of_its_oxygens_on_Si": 0.38, "share_of_its_oxygens_on_Hf": 0.62}, "Gd": {"effective_coordination_number": 5.31, "oxygen_bond_angstrom": 2.253, "share_of_its_oxygens_on_Si": 0.27, "share_of_its_oxygens_on_Hf": 0.64}}, "Si_O_Si_bridges": 42, "oxygens_on_one_Si": 12, "O_O_bonds": 0}, "structure_from_the_learned_potentials": {"cell_angstrom": [10.5, 10.5, 29.0], "elements": "O O Si O Si O O O O O Si Si O O O O O O O Si O O Si O O O O O Si O O O O Si O Si O Si O O Si O O O Si O O O Si O Si Si Si Si Si O O O O O O O O O Si Si Si Si O Si O Si Hf O O O Hf Hf O O O O O O Hf Hf O O O O O O O O O O O O O O O Hf Hf O O Hf Hf O O Hf Hf O O O Hf O O Hf Hf Hf O Hf O O O O O Hf O O Hf Hf O Hf O O O O Hf Hf O O Hf Hf Al O O Gd Gd O O O Al Al O O Al O O O Al O O Al", "tags": "00010011011110000011101100110101000001010110010010111111110011111000000011221221212122212111122122222211211112222122112211212112221121111212111211111111111111111111", "positions_angstrom": [[3.497, 2.172, 6.374], [4.709, 10.22, 8.701], [0.591, 2.062, 8.736], [7.309, 2.502, 9.201], [2.102, 1.363, 6.384], [1.678, 7.81, 5.276], [0.885, 2.133, 10.299], [2.975, 3.604, 11.36], [9.574, 1.588, 8.392], [8.375, 0.8, 10.806], [6.903, 3.937, 9.764], [9.444, 5.039, 11.34], [5.654, 4.007, 10.838], [1.025, 2.388, 5.719], [9.637, 4.157, 6.467], [4.038, 8.484, 5.928], [7.383, 0.137, 8.343], [5.687, 0.768, 6.534], [4.938, 7.894, 10.892], [4.224, 4.68, 11.316], [9.948, 6.344, 10.567], [10.448, 8.305, 9.009], [4.577, 0.984, 9.704], [8.311, 4.368, 10.423], [1.365, 6.654, 7.657], [8.922, 6.267, 8.088], [7.982, 7.934, 9.914], [2.367, 7.906, 9.928], [2.509, 8.99, 6.034], [9.871, 3.426, 14.251], [2.26, 10.498, 5.509], [3.227, 0.868, 10.668], [4.19, 7.248, 8.305], [8.236, 1.189, 9.211], [9.948, 6.637, 5.741], [6.011, 10.142, 7.675], [7.526, 5.428, 6.047], [3.868, 7.266, 9.881], [5.747, 3.474, 6.449], [1.25, 8.339, 14.961], [4.978, 2.168, 6.988], [8.615, 5.294, 12.704], [0.301, 4.188, 11.689], [4.911, 2.234, 8.632], [9.001, 5.64, 6.596], [10.473, 0.467, 14.567], [5.216, 6.1, 6.409], [1.629, 1.094, 7.932], [1.445, 3.106, 11.452], [0.963, 3.523, 8.096], [2.55, 9.173, 14.339], [9.282, 7.228, 9.346], [5.478, 1.742, 13.844], [2.858, 0.812, 12.271], [9.286, 4.947, 14.184], [3.716, 5.689, 10.199], [6.479, 8.281, 16.376], [1.612, 1.972, 12.708], [6.573, 4.87, 8.502], [2.074, 9.091, 7.587], [6.779, 1.913, 12.884], [5.785, 0.857, 10.754], [6.994, 9.864, 12.591], [4.193, 1.288, 13.005], [7.038, 0.749, 11.75], [6.244, 4.941, 6.895], [4.938, 7.596, 6.937], [1.471, 7.997, 8.582], [6.199, 8.6, 7.209], [1.042, 6.544, 6.058], [1.518, 5.007, 5.774], [0.704, 3.779, 6.494], [9.946, 6.512, 18.397], [4.632, 0.707, 20.158], [6.426, 6.509, 21.909], [9.926, 3.986, 21.719], [6.177, 1.975, 19.552], [8.176, 5.394, 22.201], [8.172, 9.273, 23.655], [8.137, 2.424, 19.742], [6.426, 3.984, 21.717], [8.387, 5.43, 20.092], [2.926, 6.508, 21.91], [1.481, 2.317, 15.805], [4.675, 5.394, 22.201], [1.174, 0.146, 22.187], [8.179, 6.834, 23.721], [3.786, 3.548, 16.834], [9.925, 1.265, 21.901], [3.609, 8.003, 14.114], [1.029, 5.502, 20.069], [1.376, 0.3, 20.079], [4.37, 3.153, 19.542], [4.673, 9.274, 23.658], [4.676, 6.833, 23.724], [0.642, 10.445, 17.33], [6.423, 9.237, 21.705], [4.674, 4.02, 23.67], [9.926, 6.511, 21.899], [4.674, 1.578, 23.715], [9.926, 9.24, 21.703], [6.426, 7.983, 23.291], [5.004, 1.73, 16.723], [6.396, 8.226, 19.195], [2.926, 9.234, 21.704], [7.03, 9.301, 14.719], [9.749, 3.51, 19.713], [1.166, 2.828, 19.153], [8.781, 8.524, 14.42], [1.174, 5.394, 22.2], [9.926, 7.982, 23.286], [1.176, 4.02, 23.672], [1.175, 1.577, 23.718], [2.39, 5.16, 15.178], [2.926, 7.983, 23.292], [2.925, 1.261, 21.899], [4.986, 2.977, 14.768], [0.012, 9.687, 19.128], [9.926, 2.727, 23.299], [6.425, 2.727, 23.297], [1.027, 7.917, 19.247], [2.862, 1.733, 19.72], [8.174, 4.02, 23.673], [8.599, 10.192, 19.525], [2.924, 3.984, 21.716], [0.687, 6.346, 16.885], [6.314, 7.503, 13.797], [4.674, 0.145, 22.185], [1.171, 6.833, 23.721], [6.425, 1.261, 21.903], [7.429, 9.442, 18.031], [9.956, 9.481, 15.696], [8.175, 1.578, 23.719], [2.585, 6.626, 19.706], [9.477, 8.512, 17.678], [8.139, 10.269, 16.202], [4.624, 5.914, 20.111], [1.174, 9.273, 23.657], [6.798, 6.28, 16.228], [8.175, 0.148, 22.186], [9.888, 4.479, 18.019], [8.108, 5.196, 15.262], [6.595, 6.365, 19.5], [2.925, 2.727, 23.295], [0.458, 2.101, 14.378], [3.255, 1.167, 17.744], [5.8, 0.651, 15.029], [6.883, 7.844, 11.668], [1.453, 4.142, 17.154], [6.066, 2.972, 17.768], [8.004, 6.53, 17.854], [2.904, 10.335, 15.41], [1.246, 6.526, 15.213], [4.466, 4.428, 18.285], [2.326, 9.924, 12.871], [4.412, 5.386, 12.756], [1.969, 0.782, 16.555], [2.969, 5.459, 18.212], [5.751, 5.546, 17.837], [5.035, 5.755, 15.299], [3.96, 4.394, 15.274], [10.467, 6.006, 14.238], [6.127, 0.52, 18.027], [4.736, 6.735, 13.851]]}, "structure_after_r2SCAN": {"cell_angstrom": [10.5, 10.5, 29.0], "elements": "O O Si O Si O O O O O Si Si O O O O O O O Si O O Si O O O O O Si O O O O Si O Si O Si O O Si O O O Si O O O Si O Si Si Si Si Si O O O O O O O O O Si Si Si Si O Si O Si Hf O O O Hf Hf O O O O O O Hf Hf O O O O O O O O O O O O O O O Hf Hf O O Hf Hf O O Hf Hf O O O Hf O O Hf Hf Hf O Hf O O O O O Hf O O Hf Hf O Hf O O O O Hf Hf O O Hf Hf Al O O Gd Gd O O O Al Al O O Al O O O Al O O Al", "tags": "00010011011110000011101100110101000001010110010010111111110011111000000011221221212122212111122122222211211112222122112211212112221121111212111211111111111111111111", "positions_angstrom": [[3.497, 2.172, 6.374], [4.709, 10.22, 8.701], [0.591, 2.062, 8.736], [7.324, 2.507, 9.206], [2.102, 1.363, 6.384], [1.678, 7.81, 5.276], [0.986, 2.118, 10.286], [3.078, 3.636, 11.428], [9.574, 1.588, 8.392], [8.441, 0.802, 10.795], [6.95, 3.949, 9.761], [9.538, 5.004, 11.323], [5.709, 3.996, 10.827], [1.025, 2.388, 5.719], [9.637, 4.157, 6.467], [4.038, 8.484, 5.928], [7.383, 0.137, 8.343], [5.687, 0.768, 6.534], [4.924, 7.985, 10.861], [4.322, 4.715, 11.334], [10.004, 6.322, 10.543], [10.448, 8.305, 9.009], [4.64, 0.983, 9.715], [8.354, 4.382, 10.423], [1.365, 6.654, 7.657], [8.922, 6.267, 8.088], [8.003, 7.91, 9.929], [2.358, 7.893, 9.928], [2.509, 8.99, 6.034], [10.108, 3.344, 14.276], [2.26, 10.498, 5.509], [3.33, 0.902, 10.716], [4.19, 7.248, 8.305], [8.236, 1.189, 9.211], [9.948, 6.637, 5.741], [6.011, 10.142, 7.675], [7.526, 5.428, 6.047], [3.869, 7.292, 9.882], [5.747, 3.474, 6.449], [1.442, 8.279, 14.959], [4.978, 2.168, 6.988], [8.795, 5.194, 12.739], [0.405, 4.16, 11.631], [4.911, 2.234, 8.632], [9.001, 5.64, 6.596], [10.774, 0.427, 14.65], [5.216, 6.1, 6.409], [1.629, 1.094, 7.932], [1.561, 3.08, 11.446], [0.963, 3.523, 8.096], [2.738, 9.112, 14.341], [9.304, 7.213, 9.349], [5.639, 1.72, 13.892], [3.004, 0.798, 12.318], [9.531, 4.867, 14.185], [3.776, 5.715, 10.227], [6.808, 8.29, 16.441], [1.754, 1.946, 12.715], [6.573, 4.87, 8.502], [2.074, 9.091, 7.587], [6.886, 1.925, 12.864], [5.866, 0.803, 10.752], [7.126, 9.872, 12.638], [4.332, 1.26, 13.085], [7.121, 0.737, 11.757], [6.244, 4.941, 6.895], [4.938, 7.596, 6.937], [1.471, 7.997, 8.582], [6.199, 8.6, 7.209], [1.042, 6.544, 6.058], [1.518, 5.007, 5.774], [0.704, 3.779, 6.494], [10.25, 6.484, 18.396], [5.037, 0.687, 20.152], [6.849, 6.49, 21.876], [10.349, 3.967, 21.686], [6.6, 1.967, 19.549], [8.599, 5.375, 22.168], [8.595, 9.254, 23.622], [8.552, 2.423, 19.784], [6.849, 3.966, 21.685], [8.822, 5.469, 20.075], [3.349, 6.489, 21.878], [1.825, 2.282, 15.807], [5.098, 5.376, 22.168], [1.597, 0.127, 22.154], [8.602, 6.815, 23.688], [4.18, 3.609, 16.98], [10.348, 1.246, 21.868], [3.781, 7.93, 14.105], [1.466, 5.482, 20.076], [1.77, 0.258, 20.062], [4.768, 3.104, 19.497], [5.096, 9.255, 23.626], [5.099, 6.814, 23.692], [0.958, 10.416, 17.375], [6.846, 9.218, 21.673], [5.097, 4.001, 23.638], [10.349, 6.492, 21.866], [5.096, 1.559, 23.683], [10.349, 9.221, 21.671], [6.849, 7.964, 23.259], [5.381, 1.796, 16.798], [6.82, 8.155, 19.226], [3.349, 9.216, 21.672], [7.312, 9.313, 14.777], [10.182, 3.45, 19.724], [1.569, 2.785, 19.172], [9.038, 8.504, 14.507], [1.598, 5.375, 22.167], [10.349, 7.963, 23.254], [1.599, 4.001, 23.639], [1.598, 1.558, 23.685], [2.697, 5.148, 15.21], [3.349, 7.964, 23.259], [3.348, 1.242, 21.867], [5.185, 2.961, 14.824], [0.337, 9.671, 19.178], [10.349, 2.708, 23.266], [6.848, 2.708, 23.265], [1.337, 7.894, 19.254], [3.284, 1.675, 19.701], [8.597, 4.001, 23.641], [8.925, 10.213, 19.586], [3.347, 3.965, 21.683], [0.94, 6.329, 16.862], [6.519, 7.536, 13.892], [5.097, 0.126, 22.153], [1.594, 6.814, 23.689], [6.848, 1.242, 21.87], [7.756, 9.453, 18.068], [10.236, 9.459, 15.766], [8.598, 1.559, 23.687], [2.918, 6.7, 19.718], [9.761, 8.517, 17.757], [8.441, 10.285, 16.245], [5.022, 5.774, 20.045], [1.597, 9.254, 23.625], [7.1, 6.29, 16.205], [8.598, 0.129, 22.153], [10.251, 4.453, 18.069], [8.375, 5.154, 15.275], [7.015, 6.298, 19.449], [3.348, 2.708, 23.263], [0.733, 2.061, 14.421], [3.607, 1.144, 17.724], [6.062, 0.665, 15.079], [6.864, 7.856, 11.666], [1.788, 4.13, 17.187], [6.592, 2.916, 17.777], [8.356, 6.464, 17.798], [3.132, 10.23, 15.43], [1.493, 6.472, 15.189], [4.755, 4.582, 18.452], [2.508, 9.888, 12.892], [4.651, 5.464, 12.721], [2.29, 0.74, 16.575], [3.291, 5.612, 18.187], [6.108, 5.525, 17.81], [5.337, 5.726, 15.321], [4.255, 4.387, 15.396], [10.744, 5.895, 14.206], [6.45, 0.49, 18.059], [4.958, 6.709, 13.918]]}, "run_times": ["melt and quench of 2 cells with the learned potential PET-MAD, 64 runs (164 atoms): 2,095 to 5,584 s each on 4 vCPUs (AMD EPYC, Intel Xeon).", "r²SCAN relaxation in VASP, 128 runs (164 atoms): 663 to 18,390 s each on 16 vCPUs (AMD EPYC, Intel Xeon).", "HSE06 single point in VASP, 4 runs (164 atoms): 1,049 to 1,639 s each on 16 vCPUs (AMD EPYC, Intel Xeon)."]}